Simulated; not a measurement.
{"formula": "BaAu2O4", "space_group": "I4_1/a", "property": "point defect", "of": {"defect": "Au vacancy"}, "method": {"name": "HSE06 supercell at one k-point, with the atoms held where r²SCAN left them after a search in PBEsol, and corrected for its size", "program": "VASP 6.6.1, with our DFT code for the band gap and the permittivities, and pydefect 0.10.1 for the correction", "known_error": "This sort of defect wasn't checked systematically, but donors' levels deeper than 0.1 eV were 0.3 eV from measured ones on average, and anion vacancies' 0.5 eV."}, "notes": ["Charges from +3 to −3 were calculated, in a supercell of 70 atoms whose images lie 10.3 Å apart. There, at one mean-value k-point, away from Γ, VASP relaxed 49 defect structures with PBEsol, and then, with r²SCAN, the best at each charge that the defect held. A relaxation stops, often at its first step in the second functional, once it is predicted to gain under 4 meV more in the first or 8 meV in the second, and that gain is counted. One that runs out of steps may have up to 50 meV left. The size correction (after Kumagai and Oba) uses a static permittivity of 9.5 to 11.4 by axis.", "At a charge of −1 or above, the vacancy's holes can bond the anions around it in many ways. So further starting structures brought those anions together, or moved one towards the empty site. The most promising new structures, if any, were also relaxed in r²SCAN, and count where it finds them clearly lower. A still lower one isn't ruled out.", "Only the nearest neighbours are listed, so longer bonds may be left out.", "The remaining notes are on the crystal's structure and ground state.", "In our tests on compounds of Rh, Ir, Pd, Pt or Au with oxygen or a halogen, the gap in r²SCAN was typically 30 to 50% narrower than HSE06's, which may itself be too wide."], "caution": "Some of these results are doubtful; see the notes after them.", "structure": {"origin_choice": 2, "cell": {"a": 6.472, "c": 10.27}, "sites": [["Ba", "4a", 0, 0.25, 0.125], ["Au", "8d", 0, 0, 0.5], ["O", "16f", 0.1491, 0.0153, 0.3291]], "relaxed_in": "r²SCAN", "starting_structure": "a measured one from the Crystallography Open Database"}, "values": {"host_band_gap_eV": 3.1, "stable_charges": [1, 0, -1, -3], "transition_levels": [{"charges": "+1/0", "above_valence_band_eV": 1.3, "below_conduction_band_eV": 1.8}, {"charges": "0/-1", "above_valence_band_eV": 1.4, "below_conduction_band_eV": 1.7}, {"charges": "-1/-3", "above_valence_band_eV": 2.38, "below_conduction_band_eV": 0.72}]}, "ground_state": {"method": "r²SCAN", "program": "our DFT code", "energy_above_hull_meV_per_atom": 0, "magnetic_order": "none"}, "notes_on_the_results": {"notes": ["VASP then ran HSE06 on six of the defect's structures and on the perfect cell, with the atoms held. Those are the states that were stable in r²SCAN or might become so, and the hybrid hasn't tested any other charge. The valence-band top is the perfect cell's highest level, moved by r²SCAN's step from its k-point to the true top, and the gap of 3.1 eV is HSE06's by our DFT code. These values leave out spin–orbit coupling, which narrows the ground state's gap by 0.09 eV.", "As the Fermi level rises through the gap, the defect's charge goes from +1 to 0, then −1, then −3. (+1/0) lies 1.30 eV above the valence-band top and 1.80 eV below the conduction-band bottom. (0/−1) lies 1.40 eV above the valence-band top and 1.70 eV below the conduction-band bottom. (−1/−3) lies 2.38 eV above the valence-band top and 0.72 eV below the conduction-band bottom. It takes more than one electron at once (negative U), and there the charge −2 lies 0.26 eV higher.", "Counting from the valence-band top, the study from r²SCAN's energies, in the same gap, has (+1/0) at 0.97 eV; (0/−1) at 1.60 eV; (−1/−2) at 2.27 eV; (−2/−3) at 2.32 eV.", "At a charge of −3, its 4 nearest O (at first 2.01 Å away) move about 0.3 Å outwards. At a charge of −1, one O atom nearby moves 1.1 Å, and then has 1 O at 1.47 Å. At a charge of 0, with one unpaired electron and 87% of the atoms' spin on two O, one O atom nearby moves 1.1 Å, and then has 1 O at 1.47 Å. At a charge of +1, one O atom nearby moves 2.4 Å, into the empty site, and then has 2 O at 1.44 to 1.48 Å.", "At a charge of +1, HSE06 leaves a force of 1.4 eV/Å, net of any in the perfect cell, on an atom, so that state might gain up to some tenths of an eV by relaxing.", "The charge 0 is stable by only 0.05 eV, which is within this method's error, so it may not be stable at all. HSE06 often makes so wide a gap too narrow, by a few tenths of an eV or, in the widest, by over 2 eV, so levels may lie further from one edge or both than is given, and one just inside the true gap may be missed."]}, "run_times": {"this_property": ["Our DFT code, r²SCAN single point (14 atoms, 4×4×4 k-mesh): 10 s on 4 vCPUs (AMD EPYC).", "Our DFT code, HSE06 single point with band energies (14 atoms, 4×4×4 k-mesh, bands at 2 k-points): 59 s on 16 vCPUs (AMD EPYC).", "Our DFT code, r²SCAN single point with band energies (14 atoms, 5×5×5 k-mesh, bands at 4 k-points): 13 s on 4 vCPUs (AMD EPYC).", "Our DFT code, r²SCAN DFPT Γ-point phonons, permittivity and Born charges with their ground state (14 atoms, 75 k-points, further k-points of its own for the field's response): 1.7 min on 4 vCPUs (Intel Xeon Platinum 8375C).", "pydefect, finite-size charge corrections, 65 runs: 2 to 6 s each on 4 vCPUs, summing to 3.0 min.", "Its runs, timed or not, include those on the perfect crystal, and the semilocal search for the defect's structures."]}}